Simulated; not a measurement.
{"formula": "Ba6N3H2I", "space_group": "P-3m1", "property": "relaxed structure and formation energy", "method": {"name": "r²SCAN+rVV10", "program": "dft"}, "notes": ["A learned potential took the relaxation's first steps, and DFT finished it. No distortion of lower symmetry was looked for, except any that an order of spins or orbitals brings, so the crystal may be unstable against one.", "The values with spin–orbit coupling rest on a further run, with no atom moved. All the others leave it out.", "The hull is built from a list of measured and predicted phases of these elements, in the same method. Most of those were relaxed by a learned potential and then loosely by DFT, which in a few left the potential's cell as it was.", "A label such as Ba1 counts that element's sites, in the structure's order.", "The formation energy is relative to bcc Ba, N₂ molecules, H₂ molecules and solid I₂.", "Our list of phases has no other structure of this formula, so none was compared.", "The gap in r²SCAN+rVV10 is typically 20 to 30% too narrow, by our tests."], "values": {"formation_energy_eV_per_atom": -0.908, "energy_above_hull_meV_per_atom": 19, "cohesive_energy_eV_per_atom": 3.73, "band_gap_eV": 1.28, "gap_is_direct": true, "least_direct_gap_eV": 1.28, "density_g_per_cm3": 5.28, "volume_Å3_per_atom": 26.05, "magnetic_order": "none", "formation_energy_with_spin_orbit_eV_per_atom": -0.907, "band_gap_with_spin_orbit_eV": 1.27, "least_direct_gap_with_spin_orbit_eV": 1.27, "dimensions_of_bonding": 3, "is_polar": false, "nearest_neighbours_Å": {"Ba–N": 2.76, "Ba–H": 3.01, "Ba–I": 3.61}, "neighbours": {"Ba1 and Ba2": "3 N at 2.77 Å and 3 H at 3.01 Å [BaN₃H₃ octahedron, uneven bonds, angles 85 to 94°]", "Ba3": "3 N at 2.76 Å and 3 I at 3.61 Å [BaN₃I₃ octahedron, angles 68 to 97°]", "N1 and N2": "6 Ba at 2.76 to 2.77 Å", "H": "6 Ba at 3.01 Å", "I": "6 Ba at 3.61 Å"}, "shortest_distances_of_other_pairs_Å": {"Ba–Ba": 3.77}, "lowest_mixture_of_other_formulas": [{"formula": "Ba2NH", "space_group": "P-3m1", "share_of_atoms": 0.667, "formation_energy_eV_per_atom": -0.735, "structure_is_from": "OQMD"}, {"formula": "Ba2NI", "space_group": "R-3m", "share_of_atoms": 0.333, "formation_energy_eV_per_atom": -1.312, "structure_is_by_analogy": true}], "energy_above_that_mixture_meV_per_atom": 19}, "structure": {"cell": {"a": 4.056, "c": 21.941}, "sites": [["Ba", "2c", 0, 0, 0.2401], ["Ba", "2d", "1/3", "2/3", 0.0675], ["Ba", "2d", "1/3", "2/3", 0.6252], ["N", "1a", 0, 0, 0], ["N", "2d", "1/3", "2/3", 0.3079], ["H", "2d", "1/3", "2/3", 0.8461], ["I", "1b", 0, 0, 0.5]], "relaxed_in": "r²SCAN+rVV10", "before_relaxation": {"source": "a calculated one, made by putting other elements into a structure from the Materials Project or the Crystallography Open Database and relaxing it with the learned potential PET-OMat", "space_group": "P-3m1", "cell": {"a": 4.127, "c": 22.27}, "sites": [["Ba", "2c", 0, 0, 0.2407], ["Ba", "2d", "1/3", "2/3", 0.0673], ["Ba", "2d", "1/3", "2/3", 0.6249], ["N", "1a", 0, 0, 0], ["N", "2d", "1/3", "2/3", 0.3083], ["H", "2d", "1/3", "2/3", 0.8459], ["I", "1b", 0, 0, 0.5]]}}, "notes_on_the_results": {"notes": ["Through their 3 N and 3 H, Ba1 and Ba2 each share edges with 12 Ba, and corners with 6 Ba (Ba–N/H–Ba 180°). Through its 3 N and 3 I, Ba3 shares edges with 12 Ba, and corners with 6 Ba (Ba–N/I–Ba 180°).", "The Ba₂NH in the mixture lies 19 meV per atom below a measured form, which is in space group R-3m (COD 4030485).", "No moments survive from a start with parallel spins.", "The band gap is direct, at M."], "on_the_method": {"known_error": "On compounds with a large volume per atom in our tests, it missed measured formation enthalpies by 0.06 eV per atom and volumes by 1.7% on average. Its competing phases and elements may have used any of our builds. Put on one zero, their energies agreed within 0.13 meV per atom in nine of ten, but about one magnetic run in fifty ended in another state."}}, "run_times": {"relaxation_and_ground_state": ["r²SCAN+rVV10 single point, 2 runs (12 atoms): 9 s (25 k-points) and 20 s (36 k-points, spin-polarised) on 4 vCPUs (Intel Xeon).", "r²SCAN+rVV10 relaxation (12 atoms, 36 k-points, 5 steps): 15 s on 4 vCPUs (Intel Xeon).", "r²SCAN+rVV10 relaxation (12 atoms, 162 k-points, 2 steps): 7 s on 16 vCPUs (Intel Xeon).", "r²SCAN+rVV10 single point with band energies, 2 runs (12 atoms, 36 k-points): 12 s (bands at 7 k-points) and 19 s (bands at 34 k-points) on 4 vCPUs (Intel Xeon).", "r²SCAN+rVV10+SOC single point with band energies (12 atoms, 25 k-points, bands at 10 k-points): 17 s on 16 vCPUs (Intel Xeon).", "Together these used 11 vCPU-minutes."]}}